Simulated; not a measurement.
{"step": "O–H → H on another O, sought towards the channel's middle, in a cell of charge +1", "site": "one of the stack's own O atoms", "place": "6.5 Å into the amorphous In₂O₃ from interface 2, amorphous In₂O₃ over amorphous HfO₂", "stack": "amorphous HfO₂ on amorphous In₂O₃", "series": ["a proton's hop in amorphous In₂O₃, towards the channel's middle, in a stack of amorphous HfO₂ on amorphous In₂O₃, by its depth at interface 2, amorphous In₂O₃ over amorphous HfO₂"], "model": "The clean cell has 250 atoms and is 11.0 × 11.0 Å in the plane. It repeats 14 Å of amorphous In₂O₃ and 12 Å of amorphous HfO₂, with no vacuum. The periodic stack has 14 Å of amorphous In₂O₃ and 12 Å of amorphous HfO₂, with two abrupt interfaces and no hydrogen. Both glasses were melted and quenched together, with walls to keep their cations from mixing, on the learned potential NEP89, and then annealed on the learned potential PET-MAD, while a restraint kept the layers from polarising along the normal. This one was chosen from 8 that r²SCAN relaxed, by their energies, gaps, built-in fields and odd coordinations. r²SCAN aged it by keeping whichever of 420 local disturbances lowered it without ordering the glass further, and relaxed its atoms and its period at a fixed area. It is one model of many possible local structures.", "method": "Plane-wave PAW DFT in our DFT code, with waves that fade out about a cutoff of 510 eV and end at 561, the one k-point (¼, ¼, ¼) and 0.01 eV of Gaussian smearing. A model of springs sketched routes for this step, with its possible partners and the sides from which they meet. A learned potential followed those, and proposed 4 routes. The meta-GGA r²SCAN took a single point at each one's top, and relaxed the ends of each, with all atoms free in a fixed lattice. It ran a climbing-image nudged elastic band of five inner images on 2 of them, and the one with about the lowest top is given, with a preference for the named bonds and for low ends. That path dipped under an end, so it was run again from the dip. The screened hybrid HSE06 then relaxed that route's ends and band again. The values in the double range-separated hybrid HISS are single points on HSE06's structures. A charge's periodic images are removed by this study's own solution of Komsa and Pasquarello's model for layered dielectrics. A band edge is the bulk's in the same functional, lined up by the potential in its layer. Every functional's start, top and end were solved with a search for lower electronic states. This is one step at one site of one model, and another mechanism can be lower. The energies have no vibrations, tunnelling or temperature.", "known_errors": "Against 10 measured activation energies of H₂'s reaction with dangling bonds and of the H's loss, with zero-point terms, HSE06 was 0.35 eV off on average (16% of their size). That missed our marks, but beat predicting no change between like cases. The others' mean misses were: HISS 0.36 eV (17%), r²SCAN 0.39 eV (18%). At the Si and Ge of a channel, its barriers counted from H₂ in the gas were on average 0.33 eV too low (21%), and its energies to free an H atom 0.48 eV too high (18%). Some of the measured barriers count from H₂ dissolved in the oxide, which could move that first error by 0.1 eV (6%) either way. Those are all in Si, SiGe, SiC or SiO₂, and no other material's, passivant's or step's energy was checked. In 162 cases drawn at random, a wider search from another seed found a top over 0.1 eV lower in r²SCAN for 11, by up to 1.05 eV (65% of its barrier). In 124 cases, VASP's r²SCAN barrier on the same structures differed by 0.01 eV on average (0.9%).", "notes": ["In HSE06 and r²SCAN an atom over 5 Å away moves by over 0.4 Å between the ends, so the energies may include a change in the stack itself.", "In HSE06 the start lies under 0.03 eV below the top, and so is hardly a minimum.", "In r²SCAN the program warned that the band's barrier is doubtful.", "In r²SCAN no point of the path is higher than its start, which stands for the top.", "The two paths differ in whether In23–O111, In34–O85, In43–O100, In2–O79, Hf168–O244, In16–O74 and In49–O194 change, so some of the functionals' spread may come from that."], "conventions": "The reaction energy is the end's less the start's. Each is this route's own local minimum, with the reactants or the products side by side, and their lowest form can lie well under it. Atoms keep their numbers in the clean stack, but for added ones and the site's own H, which follow those, and z runs across the layers. Each near atom is given in one periodic image, so a bond may cross the cell's edge. An IAO charge is an atom's charge in our DFT code's intrinsic atomic orbitals. This thin cell's gap is wider than the bulk's, so it can hold a carrier on atoms that it would leave in a thick layer.", "bonds_in_HSE06": {"broken": ["In2–O216", "In7–O85", "In13–O90", "In19–O209", "In20–O117", "In23–O96", "In23–O111", "In24–O61", "In34–O85", "In34–O86", "In37–O240", "In38–O126", "In39–O125", "In42–O81", "In43–O100", "In51–O83", "Hf138–O184", "O194–H251"], "formed": ["In2–O79", "In11–O83", "In13–O174", "In16–O184", "In23–O78", "In28–O125", "In34–O64", "In34–O194", "In41–O86", "In42–O209", "In50–O240", "In51–O61", "O85–H251", "Hf138–O227", "Hf168–O244"]}, "barrier_eV": {"HSE06": 0.0, "HISS": 0.01, "r²SCAN": 0.0}, "reverse_barrier_eV": {"HSE06": 1.05, "HISS": 1.26, "r²SCAN": 0.88}, "reaction_energy_eV": {"HSE06": -1.05, "HISS": -1.25, "r²SCAN": -0.88}, "agreement_of_the_functionals": {"spread_of_the_barrier": "0.01 eV, where HSE06's barrier is 0.00 eV", "all_give_the_reaction_energy_one_sign": true}, "paths": {"HSE06": {"distance_along_it_angstrom": [0.0, 0.5, 2.02, 3.73, 5.4, 7.17, 8.76], "uncorrected_energy_eV": [0.0, 0.01, -0.2, -0.39, -0.32, -0.68, -1.01], "lengths_angstrom": {"In2–O79": [2.69, 2.62, 2.6, 2.59, 2.44, 2.37, 2.36], "In2–O216": [2.44, 2.42, 2.36, 2.45, 2.63, 2.76, 2.88], "In7–O85": [2.28, 2.28, 2.24, 2.26, 2.29, 2.37, 2.73], "In11–O83": [2.63, 2.61, 2.42, 2.34, 2.28, 2.28, 2.28], "In13–O90": [2.25, 2.26, 2.27, 2.28, 2.89, 2.92, 3.03], "In13–O174": [2.8, 2.79, 2.85, 2.84, 2.22, 2.21, 2.2], "In16–O184": [2.83, 2.88, 2.94, 2.22, 2.19, 2.19, 2.19], "In19–O209": [2.39, 2.39, 2.65, 2.95, 2.98, 3.02, 3.0], "In20–O117": [2.44, 2.46, 2.58, 2.86, 3.01, 2.93, 2.85], "In23–O78": [3.17, 3.16, 3.05, 2.32, 2.19, 2.17, 2.18], "In23–O96": [2.26, 2.26, 2.33, 2.63, 2.78, 2.77, 2.79], "In23–O111": [2.3, 2.3, 2.25, 2.52, 2.65, 2.71, 2.66], "In24–O61": [2.48, 2.46, 2.99, 2.96, 2.85, 2.85, 2.89], "In28–O125": [2.85, 2.81, 2.57, 2.28, 2.28, 2.29, 2.3], "In34–O64": [3.26, 3.2, 3.05, 2.92, 2.27, 2.19, 2.41], "In34–O85": [2.26, 2.26, 2.25, 2.24, 2.79, 3.15, 2.62], "In34–O86": [2.39, 2.43, 2.59, 2.78, 3.35, 3.37, 3.21], "In34–O194": [2.53, 2.45, 2.29, 2.31, 2.15, 2.1, 2.11], "In37–O240": [2.27, 2.44, 3.35, 3.31, 3.27, 3.17, 3.08], "In38–O126": [2.44, 2.46, 2.7, 2.76, 3.02, 2.97, 2.96], "In39–O125": [2.29, 2.3, 2.69, 3.33, 3.35, 3.38, 3.32], "In41–O86": [3.14, 3.15, 2.94, 2.72, 2.38, 2.36, 2.4], "In42–O81": [2.45, 2.39, 2.53, 2.91, 2.96, 2.94, 2.95], "In42–O209": [2.66, 2.71, 2.56, 2.28, 2.23, 2.23, 2.22], "In43–O100": [2.28, 2.28, 2.31, 2.36, 2.52, 2.59, 2.59], "In50–O240": [3.0, 2.78, 2.2, 2.18, 2.14, 2.16, 2.19], "In51–O61": [3.15, 3.16, 2.39, 2.26, 2.24, 2.28, 2.29], "In51–O83": [2.29, 2.3, 2.85, 3.06, 3.16, 3.1, 3.07], "O85–H251": [2.09, 2.21, 2.39, 2.1, 1.29, 0.96, 0.98], "Hf138–O184": [2.29, 2.25, 2.26, 3.03, 3.07, 3.03, 3.03], "Hf138–O227": [2.89, 3.02, 2.92, 2.39, 2.35, 2.37, 2.38], "Hf168–O244": [2.89, 2.94, 2.88, 2.52, 2.48, 2.49, 2.49], "O194–H251": [0.96, 0.96, 0.96, 0.96, 1.17, 2.7, 3.81]}}, "r²SCAN": {"distance_along_it_angstrom": [0.0, 1.3, 2.68, 4.16, 5.47, 6.94, 8.28], "uncorrected_energy_eV": [0.0, -0.13, -0.3, -0.3, -0.52, -0.6, -0.85], "lengths_angstrom": {"In2–O216": [2.43, 2.37, 2.4, 2.57, 2.58, 2.74, 2.81], "In7–O85": [2.27, 2.25, 2.24, 2.22, 2.33, 2.37, 2.73], "In11–O83": [2.63, 2.47, 2.38, 2.31, 2.31, 2.3, 2.29], "In13–O90": [2.25, 2.24, 2.24, 2.6, 2.65, 2.74, 2.85], "In13–O174": [2.77, 2.85, 2.88, 2.35, 2.31, 2.27, 2.25], "In16–O74": [2.87, 2.67, 2.54, 2.52, 2.49, 2.49, 2.47], "In16–O184": [2.69, 2.79, 2.33, 2.22, 2.21, 2.2, 2.2], "In19–O209": [2.35, 2.48, 2.82, 2.93, 2.97, 2.97, 2.97], "In20–O117": [2.39, 2.47, 2.59, 2.88, 2.83, 2.78, 2.73], "In23–O78": [3.11, 3.04, 2.69, 2.31, 2.24, 2.25, 2.25], "In23–O96": [2.24, 2.29, 2.34, 2.53, 2.56, 2.54, 2.56], "In24–O61": [2.46, 2.89, 2.99, 2.87, 2.88, 2.87, 2.9], "In28–O125": [2.85, 2.77, 2.3, 2.28, 2.28, 2.29, 2.29], "In34–O64": [3.16, 3.03, 2.94, 2.36, 2.23, 2.21, 2.42], "In34–O86": [2.42, 2.55, 2.65, 3.2, 3.31, 3.29, 3.15], "In34–O194": [2.46, 2.3, 2.3, 2.22, 2.12, 2.12, 2.13], "In37–O240": [2.32, 3.25, 3.26, 3.24, 3.19, 3.05, 2.97], "In38–O126": [2.46, 2.61, 2.68, 2.87, 2.85, 2.86, 2.83], "In39–O125": [2.3, 2.42, 3.24, 3.33, 3.36, 3.36, 3.33], "In41–O86": [3.1, 2.95, 2.79, 2.43, 2.38, 2.38, 2.4], "In42–O81": [2.42, 2.45, 2.77, 2.89, 2.9, 2.88, 2.89], "In42–O209": [2.69, 2.65, 2.36, 2.27, 2.25, 2.25, 2.25], "In49–O194": [3.2, 3.27, 3.25, 3.12, 2.99, 2.52, 2.46], "In50–O240": [2.87, 2.21, 2.19, 2.16, 2.16, 2.19, 2.22], "In51–O61": [3.17, 2.58, 2.3, 2.25, 2.28, 2.3, 2.3], "In51–O83": [2.3, 2.71, 2.97, 3.13, 3.09, 3.05, 3.02], "O85–H251": [2.11, 2.28, 2.21, 1.76, 0.98, 0.97, 0.99], "Hf138–O184": [2.4, 2.35, 2.83, 3.03, 3.0, 2.97, 2.98], "Hf138–O227": [2.89, 2.92, 2.54, 2.4, 2.4, 2.42, 2.43], "O194–H251": [0.97, 0.97, 0.97, 0.99, 1.92, 3.07, 3.79]}}}, "hydrogen's_vibrations_in_r²SCAN": {"moving_atoms_with_all_others_held": ["H251"], "harmonic_modes_per_cm": {"start": [625, 857, 3563], "top": [625, 857, 3563], "end": [776, 1193, 3099]}, "zero_point_energy_to_add_eV": {"barrier": {"H": 0.0, "D": 0.0}, "reverse_barrier": {"H": -0.001, "D": -0.001}, "reaction_energy": {"H": 0.001, "D": 0.001}}}, "rates": {"about": "Estimates as (kT/h) exp(−barrier/kT), with any zero-point term above, and with no entropy or tunnelling. They are for atoms that already lie as at that end, so the supply of a reactant isn't in them. A barrier under 0.15 eV has none, nor has a path with no top between its ends, or an end that is held or that lies over a dip. The isotope ratio is from the harmonic partition functions of the modes above. An error of 0.1 eV is a factor of 18 at 125 °C, and of 6 at 400 °C.", "reverse at 125 °C": {"log10_per_second": {"HSE06": -0.4, "HISS": -3.0}, "spread_in_decades": 2.6}, "reverse at 400 °C": {"log10_per_second": {"HSE06": 5.3, "HISS": 3.7}, "spread_in_decades": 1.6}}, "electrons_in_HSE06": {"gap of amorphous In₂O₃, eV": 2.04, "start": {"iao_charges": {"H251": 0.35, "O85": -0.81, "O194": -0.7}}, "top": {"iao_charges": {"H251": 0.35, "O85": -0.8, "O194": -0.69}}, "end": {"iao_charges": {"H251": 0.36, "O85": -0.76, "O194": -0.8}}}, "ends_in_HSE06": {"start": [{"atom": "H251", "bonds_angstrom": {"O194": 0.964}}, {"atom": "O85", "bonds_angstrom": {"In4": 2.131, "In49": 2.183, "In34": 2.257, "In7": 2.28}, "bond_angles_degrees": [92.9, 98.0, 100.8, 102.8, 131.3, 137.1]}, {"atom": "O194", "bonds_angstrom": {"H251": 0.964, "In41": 2.147, "In50": 2.193}, "bond_angles_degrees": [101.0, 104.4, 116.1]}], "end": [{"atom": "H251", "bonds_angstrom": {"O85": 0.984}}, {"atom": "O85", "bonds_angstrom": {"H251": 0.984, "In4": 2.162, "In49": 2.26}, "bond_angles_degrees": [94.5, 99.0, 125.3]}, {"atom": "O194", "bonds_angstrom": {"In34": 2.112, "In41": 2.122, "In50": 2.168}, "bond_angles_degrees": [112.0, 116.8, 126.7]}]}, "near_atoms_in_HSE06_angstrom": {"start": {"H251": [-0.08, -0.08, 0.18], "O194": [0.35, -0.87, -0.17], "O69": [0.49, 1.82, -0.94], "O85": [-0.09, 1.42, 1.63], "In49": [-1.49, 1.74, -0.01], "In41": [1.67, 0.02, -1.62], "In34": [1.3, -0.29, 2.1], "In50": [-1.29, -2.08, -0.98], "O240": [-2.28, 0.69, -1.59], "O127": [-2.57, -1.83, 0.59], "O86": [2.74, 1.3, 1.05], "O88": [-0.53, -0.76, 3.09], "In4": [1.24, 2.94, 0.94], "O121": [-2.82, 1.15, 1.54], "O74": [-0.23, -2.15, -2.88], "O64": [-0.08, -3.22, 1.71], "O226": [2.52, -1.92, 1.98], "O58": [3.06, -1.56, -1.34], "In7": [-1.54, 1.14, 3.37], "In16": [-2.68, -0.47, -3.26], "O78": [-3.08, -2.1, -2.12], "In39": [3.41, -2.85, 0.38], "O79": [-0.4, 4.43, 0.89], "In51": [-4.45, -0.26, 1.29], "O125": [2.09, -4.04, -1.07], "In37": [-3.83, 2.27, -2.08], "In43": [0.52, -1.29, -4.73], "O70": [2.39, 3.56, 2.75], "O115": [-0.82, 3.15, 3.99], "In28": [-0.02, -4.25, -2.98], "O83": [-5.09, 1.09, -0.45], "In11": [-4.19, 2.8, 1.34], "O111": [-4.23, -1.95, 2.5], "In23": [-4.16, -3.27, 0.62], "In19": [3.16, -3.16, -2.84], "In2": [-1.9, 4.97, -1.27], "O61": [-3.49, 0.36, 4.22], "O96": [-2.88, -4.5, 2.01], "In8": [-1.41, 4.87, 2.75], "In1": [1.23, 4.26, 4.51], "O209": [1.78, -4.89, -3.72], "O216": [-1.91, -5.01, -3.48], "In20": [3.82, 5.03, 1.97], "O117": [4.97, -4.32, 0.59], "O184": [-3.64, -2.5, -4.97], "O100": [-0.63, -2.45, -6.32], "In13": [0.36, 1.36, 6.71], "O90": [1.83, 2.96, 6.11], "In24": [-2.92, 0.6, 6.63], "In42": [2.62, -3.94, -6.06], "O174": [-1.39, -0.35, 8.06], "In38": [3.9, 3.63, 6.48], "Hf138": [-4.61, -4.11, -6.29], "O244": [-0.9, -3.39, -8.93], "O126": [2.49, 5.28, 7.6], "O81": [3.35, -4.42, -8.35], "Hf168": [-3.68, -2.84, -9.47], "O227": [5.41, -3.21, -8.86]}, "top, those over 0.1 Å from the start": {"H251": [0.0, 0.0, 0.0], "O240": [-2.16, 0.55, -1.52], "O184": [-3.53, -2.6, -4.98]}, "end, those over 0.1 Å from the start": {"H251": [-0.07, 2.27, 2.59], "O194": [0.39, -0.54, 0.06], "O69": [0.53, 2.07, -0.88], "O85": [0.14, 1.75, 1.78], "In49": [-1.25, 1.37, 0.04], "In41": [1.89, 0.32, -1.18], "In34": [1.03, -0.7, 2.07], "In50": [-1.11, -1.75, -0.92], "O240": [-1.82, 0.22, -1.55], "O127": [-2.41, -1.75, 0.73], "O86": [2.86, 1.52, 0.66], "O88": [-0.71, -0.7, 3.2], "In4": [1.34, 3.21, 0.73], "O121": [-2.67, 1.13, 1.6], "O74": [-0.57, -2.06, -2.98], "O64": [0.16, -2.94, 1.88], "O226": [2.75, -1.85, 2.26], "O58": [3.2, -1.41, -1.0], "In7": [-1.78, 1.07, 3.59], "In16": [-2.64, -0.64, -3.24], "O78": [-3.29, -2.2, -1.87], "In39": [3.88, -2.45, 0.71], "O79": [-0.25, 4.72, 0.79], "In51": [-4.22, -0.33, 1.74], "O125": [1.78, -3.88, -1.43], "In37": [-3.75, 2.53, -2.18], "In43": [0.54, -1.05, -4.51], "O70": [2.46, 3.58, 2.63], "O115": [-0.84, 3.05, 3.87], "In28": [0.05, -4.1, -2.93], "O83": [-4.87, 1.51, -0.62], "In11": [-4.09, 2.76, 1.12], "O111": [-4.16, -2.24, 2.57], "In23": [-3.88, -3.03, 0.05], "In19": [3.26, -2.84, -2.6], "In2": [-1.67, 4.94, -1.07], "O61": [-3.76, 0.22, 3.92], "O96": [-2.62, -4.6, 1.99], "In8": [-1.31, 4.87, 2.69], "In1": [1.34, 4.26, 4.51], "O209": [1.65, -4.96, -3.98], "O216": [-1.74, -4.9, -3.7], "In20": [3.85, 5.02, 1.83], "O117": [5.26, -3.97, 0.36], "O184": [-3.46, -2.1, -4.66], "In13": [-0.07, 1.07, 7.17], "O90": [1.96, 3.08, 6.14], "In24": [-3.15, 0.57, 6.72], "In42": [2.46, -3.86, -5.74], "In38": [4.01, 3.4, 6.34], "Hf138": [-4.86, -4.1, -6.45], "O244": [-1.14, -3.37, -8.93], "O126": [2.31, 5.43, 7.68], "O81": [3.39, -4.43, -8.48], "Hf168": [-3.55, -2.92, -9.35], "O227": [5.51, -3.3, -8.61]}}, "other_routes_in_r²SCAN": ["Its start relaxed to the end's bonds, or most of the way.", "Its top lies 0.41 eV under the given one's, and in it O64–H251 also breaks and O194–H251 doesn't change as named."], "run_times": ["r²SCAN relaxation in our DFT code (250 atoms): 114 s on 16 vCPUs (AMD EPYC).", "r²SCAN single point with a search for lower states in our DFT code, 3 runs (250 to 251 atoms): 163 to 245 s each on 32 vCPUs (AMD EPYC, Intel Xeon).", "sketches of the reaction's routes from a model of springs: 5 s on 2 vCPUs (AMD EPYC).", "searches for saddles and their ends with a learned potential, and not DFT (251 atoms): 35 s on one shared H100.", "r²SCAN single point in our DFT code, 4 runs (251 atoms): 58 to 93 s each on 16 vCPUs (AMD EPYC, Intel Xeon).", "r²SCAN relaxation of a reaction's end in our DFT code, 10 runs (251 atoms): 66 to 339 s each on 16 vCPUs (AMD EPYC, Intel Xeon).", "r²SCAN elastic band in our DFT code, 3 runs (251 atoms): 583 to 1,072 s each on 32 vCPUs (AMD EPYC).", "HSE06 relaxation in our DFT code (250 atoms): 29 s on one H200.", "HSE06 single point with a search for lower states in our DFT code, 3 runs (250 to 251 atoms): 55 to 68 s each on one H200.", "HSE06 relaxation of a reaction's end in our DFT code (251 atoms): 22 s on one H100.", "HSE06 relaxation of a reaction's end in our DFT code (251 atoms): 23 s on one H200.", "HSE06 elastic band in our DFT code (251 atoms): 151 s on one H100.", "HSE06 single point with a search for lower states in our DFT code (251 atoms): 63 s on one H100.", "HISS single point with a search for lower states in our DFT code, 4 runs (250 to 251 atoms): 77 to 89 s each on one H200.", "r²SCAN displacements of hydrogen in our DFT code, 2 runs (251 atoms): 340 to 405 s each on 16 vCPUs (AMD EPYC)."]}